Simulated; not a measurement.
{"formula": "V2Si2O7", "space_group": "Fd-3m", "property": "Bader charges", "method": {"name": "r²SCAN+U (U = 1 eV on V), with Bader's analysis of the density", "program": "our DFT code", "known_error": "In our tests on over 100 crystals, our DFT code's and VASP's mean charges of an element differed by 0.01 e in the median, and by about 0.3 e at most, in perchlorates, where our DFT code's match a calculation with all the electrons."}, "notes": ["Sites are numbered by element in the order of the structure's list, and are given only where an element's atoms differ by 0.05 e or more.", "A Bader charge is not an oxidation state: in a salt it's usually smaller, and in an alloy it also counts how the atoms share the space.", "Our own script averages the atoms' charges, and gives any maximum of the density on a bond between two like atoms of a non-metal or metalloid to those atoms.", "The remaining notes are on the crystal's structure and ground state.", "In our tests on oxides, the gap in r²SCAN with a U missed measured ones by 0.5 eV on average, and was about as often too wide as too narrow.", "r²SCAN+U can choose the wrong magnetic order, or give one to a crystal that really has none."], "values": {"mean_charges_e": {"V": 1.97, "Si": 3.35, "O": -1.52}, "charges_of_unlike_sites_e": {"O1": -1.3, "O2": -1.56}, "mean_basin_volumes_Å3": {"V": 8.2, "Si": 2.4, "O": 10.5}}, "structure": {"origin_choice": 2, "cell": {"a": 9.124}, "sites": [["V", "16c", 0, 0, 0], ["Si", "16d", 0.5, 0.5, 0.5], ["O", "8a", 0.125, 0.125, 0.125], ["O", "48f", 0.4226, 0.125, 0.125]], "relaxed_in": "r²SCAN+U (U = 1 eV on V)", "starting_structure": "a calculated one from the Alexandria database"}, "ground_state": {"method": "r²SCAN+U", "program": "our DFT code", "energy_above_hull_meV_per_atom": 75, "magnetic_order": "ferromagnetic"}, "notes_on_the_results": {"notes": ["The remaining notes are on the crystal's structure and ground state.", "Another structure of this formula, one from the Materials Project in space group P-1, lies 30 meV per atom below the crystal."]}, "run_times": {"this_property": ["Our DFT code, r²SCAN+U single point with Bader charges (22 atoms, 6×6×6 k-mesh, spin-polarised): 43 s on 4 vCPUs (AMD EPYC)."]}}